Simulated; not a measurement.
{"formula": "CsLiTeI6", "space_group": "P312", "property": "orbital make-up of the electronic states", "method": {"name": "r²SCAN+rVV10, with Löwdin's projections of the states", "program": "our DFT code", "known_error": "In our tests on 61 crystals, our DFT code and VASP agreed within 0.05 eV on a centre and 1 point on a share nine times in ten, but another choice of orbitals often changes a share by 10 to 60% of itself, and typically moves a centre by 0.1 eV, or by 0.3 for an early metal's d and 0.7 for a metal's p."}, "notes": ["Our DFT code projects the states on free atoms' orbitals, made orthogonal by Löwdin's method, and our own script averages over energy, so counts and shares are approximate.", "A shell's centre is the mean energy of the middle 80% of its filled states, over all its element's atoms, and its marks are the means around their 10% and 90% points. Its count includes its share of the bonds, so a formally empty shell has one too.", "Energies are from the valence-band top, and states are counted down to −17 eV. A shell may have gaps between its marks, so its centre is a mean and needn't be a level. Weight in a distant band can pull a mark far out, and the centre too.", "The shares of the highest filled and the lowest empty state are means over any states that are degenerate with them. Those within 0.3 eV can differ, since a flatter band nearby can outweigh that state.", "The rest of the states lies in shells that aren't named, such as most elements' outer s, or in no orbital, as between the atoms. Most metals' empty p shells aren't projected on, so their neighbours' counts and shares take in part of that weight.", "The empty d shell of Cs isn't projected on, so the other atoms' shares take in part of that weight.", "These states are calculated without spin–orbit coupling, which would split Cs 5p, I 5p and Te 5p.", "The remaining notes are on the crystal's structure and ground state.", "The gap of a halide in r²SCAN+rVV10 is typically 25 to 35% too narrow, by our tests.", "With spin–orbit coupling a gap in r²SCAN+rVV10 is usually too narrow, so it needn't be nearer the real one than the gap without."], "values": {"filled_shells": {"Cs 5p": {"electrons_per_atom": 6.0, "centre_eV": -7.37, "lower_mark_eV": -7.4, "upper_mark_eV": -7.3}, "Te 5s": {"electrons_per_atom": 2.0, "centre_eV": -11.17, "lower_mark_eV": -13.2, "upper_mark_eV": -3.6}, "Te 5p": {"electrons_per_atom": 3.2, "centre_eV": null, "lower_mark_eV": null, "upper_mark_eV": -3.4}, "I 5p": {"electrons_per_atom": 5.4, "centre_eV": -1.01, "lower_mark_eV": -3.0, "upper_mark_eV": -0.1}}, "shares_within_0.3_eV_of_the_valence_band_top_percent": {"I 5p": 97, "Te 5s": 2, "the rest": 1}, "shares_within_0.3_eV_of_the_conduction_band_bottom_percent": {"I 5p": 49, "Te 5p": 44, "the rest": 8}, "shares_of_the_highest_filled_state_percent": {"I 5p": 96, "Te 5s": 3, "the rest": 1}, "shares_of_the_lowest_empty_state_percent": {"I 5p": 47, "Te 5p": 44, "the rest": 9}}, "structure": {"cell": {"a": 7.519, "c": 8.654}, "sites": [["Cs", "1a", 0, 0, 0], ["Li", "1d", "1/3", "2/3", 0.5], ["Te", "1f", "2/3", "1/3", 0.5], ["I", "6l", 0.3605, -0.0016, 0.6967]], "relaxed_in": "r²SCAN+rVV10", "starting_structure": "a calculated one from the Alexandria database"}, "ground_state": {"method": "r²SCAN+rVV10", "program": "our DFT code", "energy_above_hull_meV_per_atom": 88, "magnetic_order": "none"}, "notes_on_the_results": {"notes": ["Part of Te 5p lies far down, among the s bands, which pull its lower mark down to −8.9 eV, and can pull its centre too, which comes out at −4.07 eV, so neither is given as a value.", "The highest energy at which Cs 5p holds most of the states is −7.30 eV, and the next band begins 3.35 eV above that."]}, "run_times": {"this_property": ["Our DFT code, r²SCAN+rVV10 single point with density of states (9 atoms, 48 k-points, 567-point k-mesh for the density of states): 42 s on 16 vCPUs (Intel Xeon)."]}}